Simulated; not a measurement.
{"formula": "Li4TaNb3O12", "space_group": "R3", "property": "point defect", "of": {"defect": "Cr on Li's site", "site": ["Li", "3a", 0, 0, 0.4984]}, "method": {"name": "r²SCAN supercell at one k-point, searched from several starting structures in PBEsol, corrected for its size, and set against HSE06's band edges, with the energies of the states that are stable or nearly so from a larger supercell of 220 atoms", "program": "VASP 6.6.1, with our DFT code for the band edges and the permittivity, and pydefect 0.10.1 for the correction", "known_error": "Twenty-nine levels of Ti to Cu, nearly all in tetrahedral semiconductors, were 0.2 eV from measured ones on average, but both in gaps of over 3.5 eV were 0.8 too high; formation energies were 0.5 eV off for Schottky and Frenkel pairs, nearly all in halides, and a like calculation of neutral oxygen vacancies was 0.8 eV off; those tests had no larger supercell."}, "notes": ["The remaining notes are on the crystal's structure and ground state.", "In a wide-gap oxide of Ti, V, Nb, Ta, Mo or W, the gap in r²SCAN is typically 0 to 15% below the measured edge of absorption, by our tests."], "caution": "Some of these results are doubtful; see the notes after them.", "values": {"host_band_gap_eV": 5.03, "stable_charges": [5, 4, 3, 2, 1, 0], "further_charges_may_be_stable": true, "transition_levels": [{"charges": "+5/+4", "above_valence_band_eV": 1.31, "below_conduction_band_eV": 3.72}, {"charges": "+4/+3", "above_valence_band_eV": 1.4, "below_conduction_band_eV": 3.63}, {"charges": "+3/+2", "above_valence_band_eV": 1.87, "below_conduction_band_eV": 3.16}, {"charges": "+2/+1", "above_valence_band_eV": 4.28, "below_conduction_band_eV": 0.75}, {"charges": "+1/0", "above_valence_band_eV": null, "below_conduction_band_eV": null}], "formation_energy_with_fermi_level_at_valence_band_top_eV": {"+5": -12.28, "+4": -10.96, "+3": -9.56, "+2": -7.69, "+1": -3.41, "0": null}, "formation_energy_with_fermi_level_in_mid_gap_eV": -2.66, "growth_for_these_energies": {"favours_the_defect": "most", "chemical_potentials_from_elements_at_0_K_eV": {"Cr": -0.76, "Li": -2.0}, "in_equilibrium_with": ["solid LiTaO₃ from the Materials Project", "solid CrNbO₄ from Alexandria", "solid LiNbO₂ from the Materials Project"]}, "unpaired_electrons": {"+5": 0, "+4": 1, "+3": 2, "+2": 3, "+1": 2}, "capture_of_a_carrier": {"charge_before": 3, "captures": "electron", "zero_phonon_line_eV": 3.16, "relaxation_energy_eV": 0.96, "mean_phonon_energy_meV": 76, "huang_rhys_factor": 12.5, "classical_barrier_to_nonradiative_capture_eV": 1.27, "emission_peak_if_radiative_eV": 2.2, "emission_width_at_300_K_eV": 0.67}}, "structure": {"cell": {"a": 5.137, "c": 27.725}, "sites": [["Li", "3a", 0, 0, 0], ["Li", "3a", 0, 0, 0.248], ["Li", "3a", 0, 0, 0.4984], ["Li", "3a", 0, 0, 0.7486], ["Ta", "3a", 0, 0, 0.3573], ["Nb", "3a", 0, 0, 0.1076], ["Nb", "3a", 0, 0, 0.6077], ["Nb", "3a", 0, 0, 0.8577], ["O", "9b", 0.0099, 0.3783, 0.4732], ["O", "9b", 0.0105, 0.6318, 0.723], ["O", "9b", 0.0101, 0.6316, 0.2232], ["O", "9b", 0.0108, 0.3799, 0.9732]], "relaxed_in": "r²SCAN", "starting_structure": "an ordered model of a disordered alloy, made by putting other elements into a structure from the Materials Project or the Crystallography Open Database and relaxing it with the learned potential PET-OMat"}, "ground_state": {"method": "r²SCAN", "program": "our DFT code", "energy_above_hull_meV_per_atom": 1, "magnetic_order": "none"}, "notes_on_the_results": {"notes": ["Charges from +5 to +1 were calculated, in a supercell of 80 atoms whose images lie 10.3 Å apart. There, at one mean-value k-point, away from Γ, VASP relaxed 90 defect structures with PBEsol, and then, with r²SCAN, the best at each charge that the defect held. A relaxation stops, often at its first step in the second functional, once it is predicted to gain under 4 meV more in the first or 8 meV in the second, and that gain is counted. One that runs out of steps may have up to 50 meV left. The size correction (after Kumagai and Oba) uses a static permittivity of 26 to 41 by axis. Each of three sites of Li had its own search through the charges. The numbers here are for the site Li3, on which the defect costs least in PBEsol at a charge of +3. Of the four sites that Li has, only three were calculated.", "Aligned by the mean electrostatic potential, HSE06's valence-band top lies 0.72 eV below r²SCAN's, and its conduction-band bottom 0.37 eV above r²SCAN's, whose gap is 3.94 eV with the supercell's settings. These values leave out spin–orbit coupling, which narrows the ground state's gap by 0.05 eV. Unless it is said below, a deep level stays put while those edges move, so its depth changes by that edge's shift.", "With r²SCAN, VASP also relaxed the states that are stable or nearly so in a larger supercell, of 220 atoms whose images lie 13.6 Å apart, and corrected them likewise. That changed their energies by +0.36 eV at +5, +0.16 eV at +4, 0.00 eV at +3, −0.02 eV at +2 and −0.04 eV at +1. The results include those changes, while the structures, the relaxation that follows a capture and any other state's energy are the first cell's. Counting from the valence-band top, the first cell alone gave (+5/+4) at 1.51 eV; (+4/+3) at 1.55 eV; (+3/+2) at 1.89 eV; (+2/+1) at 4.31 eV; (+1/0) not settled. A still larger cell might move (+5/+4) and (+4/+3) by up to as much again, either way.", "The level (+1/0) isn't given: a further electron may well be held like the one before it, but this method can't show how deeply. It isn't known whether the defect can turn negative.", "At a charge of +3, with two unpaired electrons and 89% of the atoms' spin on one Cr, it has 6 O at 1.82 to 2.01 Å, where Li had 6 O at 2.04 to 2.26 Å. At a charge of +2, with three unpaired electrons and 96% of the atoms' spin on one Cr, it has 6 O at 1.98 to 2.01 Å, where Li had 6 O at 2.04 to 2.26 Å. At a charge of +4, with one unpaired electron and 78% of the atoms' spin on one Cr, it has 6 O at 1.69 to 2.03 Å, where Li had 6 O at 2.04 to 2.26 Å. At a charge of +1, with two unpaired electrons and 76% of the atoms' spin on one Cr, it has 6 O at 2.01 Å, where Li had 6 O at 2.04 to 2.26 Å, and lies 0.3 Å off the site. At a charge of +5, it has 6 O at 1.69 to 2.03 Å, where Li had 6 O at 2.04 to 2.26 Å.", "These energies put the crystal 1 meV per atom above its competing phases of other formulas, which is within the functional's error, so it is taken as level with them, which narrows the chemical potentials' range or fixes them.", "At a charge of +3 the defect can capture an electron from the conduction-band bottom, which frees 3.16 eV. The atoms then move, by 1.6 amu^½ Å in mass-weighted distance, and give 0.96 eV to phonons, so the emission peaks at 2.20 eV. Of that relaxation, 0.30 eV is the correction for the cell's size, mostly for the ions' polarisation beyond it. The motion and its forces are only those within the cell. By the forces that set off that motion, the phonons' mean energy is 76 meV, and so the Huang–Rhys factor is 13. That makes the band 0.64 eV wide at half its height in the cold, and 0.67 eV at 300 K. The two states' parabolas cross 1.3 eV up, which is the classical barrier to capture without light. Any error in HSE06's gap passes into these energies. Stiff modes rule the phonons' mean energy, so the Huang–Rhys factor is a lower bound. This isn't the light of a transition within Cr's own d or f shells, which wasn't calculated. The electron is taken from its band's edge, though by this method it first traps itself in this crystal, by 0.44 eV, which would lower the zero-phonon line by as much. In our tests in GaN, this method's emission peaks were 0.15 to 0.9 eV too low.", "Where Cr has a partly filled d or f shell, its levels are less sure, since r²SCAN misplaces such a shell. At a charge of +5 the correction for the cell's size is 1.7 eV. It takes the charge as a point, and hasn't been tested here at so high a charge, so what rests on that state is less sure than usual.", "The levels on the other sites are only for information, and are from r²SCAN's energies in the first supercell, counted from HSE06's valence-band top. On Li2 it costs 0.13 eV more in mid-gap, and has (+5/+4) at 1.53 eV; (+4/+3) at 1.54 eV; (+3/+2) at 1.90 eV; (+2/+1) at 4.51 eV; (+1/0) not settled. On Li1 it costs 0.11 eV more in mid-gap, and has (+5/+4) at 1.38 eV; (+4/+3) at 1.49 eV; (+3/+2) at 1.81 eV; (+2/+1) at 4.39 eV; (+1/0) not settled. So a lower state on another site may have been missed.", "These numbers aren't settled, and are only for information. With the Fermi level at the valence-band top, the formation energy came out at 1.61 eV or less at a charge of 0. A bound isn't a run's energy, but that of the next charge with a weakly bound carrier added.", "O₂ is taken as no richer than at 1000 K and 1 bar, and all else is at 0 K. With the Fermi level less than 3.85 eV above the valence-band top its energy is below zero, so it would form until it had pushed the Fermi level back.", "The size correction reaches 1.7 eV in the first supercell, so the energy at a charge of +5 is less sure. The charge +4 is stable by only 0.04 eV, which is within this method's error, so it may not be stable at all. Only the nearest neighbours are listed, so longer bonds may be left out. An element's sites are numbered in the order in which the structure lists them. In such a compound of Nb and Ta, HSE06's gap may be too wide as well as too narrow, and the levels' depths err with it. The edges' error also passes into the formation energies of charged states, and of those with a shallow or localised carrier."]}, "run_times": {"this_property": ["Our DFT code, r²SCAN single point (20 atoms, 49 k-points): 5 s on 4 vCPUs (AMD EPYC 9R45).", "Our DFT code, HSE06 single point with band energies (20 atoms, 32 k-points, bands at 6 k-points): 65 s on 16 vCPUs (AMD EPYC).", "Our DFT code, r²SCAN single point with band energies (20 atoms, 108 k-points, bands at 4 k-points): 17 s on 4 vCPUs (AMD EPYC).", "Our DFT code, r²SCAN DFPT Γ-point phonons, permittivity and Born charges with their ground state (20 atoms, 49 k-points, further k-points of its own for the field's response): 37 s on 16 vCPUs (AMD EPYC).", "pydefect, finite-size charge corrections, 115 runs: 2 to 3 s each on 4 vCPUs, summing to 4.3 min.", "Its runs, timed or not, include those on the perfect crystal, and any on an element, but not those behind its hull of competing phases."]}}